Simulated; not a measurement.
{"formula": "Sc2RuSi2", "space_group": "C2/m", "property": "surface energy and work function", "of": {"face": "(2 0 -1)", "termination": "Sc, with Si at 0.24 Å beneath it as cut"}, "method": {"name": "r²SCAN on a slab", "program": "dft", "known_error": "In our r²SCAN tests, work functions were 0.2 eV too low on average and up to 0.7 (37 faces of 16 crystals), and five elements' mean surface energies within 21% of measurement; compounds' are untested."}, "notes": ["The surface stress is rough: in our test on one face of a metal, it went from 0.8 to 1.9 N/m with the mesh and the thickness.", "The cut breaks 20.5 Sc–Sc (3.30 to 3.58 Å), 17.6 Sc–Si (2.92 to 3.02 Å), 5.9 Sc–Ru (2.92 Å) and 2.9 Si–Si (2.49 Å) bonds per nm², for the two new faces together.", "The slab is bare and stoichiometric. A learned potential (PET-OMat) chose its cut and starting positions, from which r²SCAN relaxed it. A reconstruction may have been missed, and no other thickness was tried."], "structure": {"cell": {"a": 10.064, "b": 4.072, "c": 9.494, "beta": 118.15}, "sites": [["Sc", "4i", 0.0038, 0, 0.1759], ["Sc", "4i", 0.1824, 0, 0.6081], ["Ru", "4i", 0.27, 0, 0.129], ["Si", "4i", 0.36, 0, 0.9358], ["Si", "4i", 0.4889, 0, 0.622]], "relaxed_in": "r²SCAN", "starting_structure": "a calculated one from the Materials Project", "slab": {"atoms": 30, "thickness_A": 15.1, "surface_cell": {"a": 4.07, "b": 8.63, "gamma": 76.4}}}, "values": {"surface_energy_J_per_m2": 1.3, "work_function_eV": 3.24, "tensile_surface_stress_averaged_over_directions_N_per_m": 0.6, "outer_atoms_move_out_from_slab_middle_A": {"Sc": -0.21}}, "ground_state": {"method": "r²SCAN", "program": "dft", "energy_above_hull_meV_per_atom": 2, "magnetic_order": "none"}, "run_times": {"this_property": ["The learned potential PET-OMat, first guess at the structure, which DFT may not use (10 atoms): 10 s on 4 vCPUs (Intel Xeon).", "The learned potential PET-OMat, screening and relaxations of candidate slabs, 3 runs (at most 112 atoms): from 25 s (1 face) to 3.1 min (15 faces) on 16 vCPUs (Intel Xeon), summing to 4.0 min.", "r²SCAN relaxation in a fixed cell, 3 runs (cell with vacuum): from 19 s (20 atoms, 81 k-points, 6 steps) to 82 s (60 atoms, 16 k-points, 5 steps) on 16 vCPUs (AMD EPYC), summing to 2.6 min.", "r²SCAN single point, 6 runs: from 25 s (20 atoms, 196 k-points, cell with vacuum) to 62 s (60 atoms, 36 k-points, cell with vacuum) on 16 vCPUs (AMD EPYC), summing to 4.4 min.", "Together these used 2.9 vCPU-hours.", "These runs were for 3 cuts of its faces together."]}}